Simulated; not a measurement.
{"formula": "CaPd2Al2", "space_group": "I4/mmm", "property": "electric field gradients and quadrupole couplings", "method": {"name": "r²SCAN", "program": "our DFT code", "known_error": "In our tests on 74 crystals, 83 quadrupole couplings of various elements lay typically 10% from the measured ones, and within 25% four times in five, though small ones can be far off."}, "notes": ["The gradients are for atoms at rest. Vzz is the tensor's principal value of largest size. A coupling is the size of eQVzz/h, for the isotope's tabulated quadrupole moment Q (Stone, IAEA, INDC(NDS)-0833, 2021).", "The gradient at Pd is what is left of large parts that cancel. In our repeats of gradients over 0.3 × 10²¹ V/m² that passed our other checks, our DFT code's and VASP's sizes differed by over a quarter at 3 of 36 sites of Pd and 12 of 55 of Pt."], "caution": "Some of these results are doubtful; see the notes after them.", "values": {"sites": {"Ca": {"Vzz_1e21_V_per_m2": 2.19, "asymmetry": 0.0, "isotope": "43Ca", "quadrupole_coupling_size_MHz": 2.16, "highest_NQR_line_MHz": 0.463}, "Pd": {"Vzz_1e21_V_per_m2": -3.54, "asymmetry": 0.0, "isotope": "105Pd", "quadrupole_coupling_size_MHz": 56.6, "highest_NQR_line_MHz": 17.0}, "Al": {"Vzz_1e21_V_per_m2": -0.36, "asymmetry": 0.0, "Vzz_axis": "along c", "isotope": "27Al", "quadrupole_coupling_size_MHz": 1.29, "highest_NQR_line_MHz": 0.386}}}, "structure": {"cell": {"a": 4.1, "c": 11.268}, "sites": [["Ca", "2a", 0, 0, 0], ["Pd", "4e", 0, 0, 0.3787], ["Al", "4d", 0, 0.5, 0.25]], "relaxed_in": "r²SCAN", "starting_structure": "a calculated one from the Alexandria database"}, "ground_state": {"method": "r²SCAN", "program": "our DFT code", "energy_above_hull_meV_per_atom": 53, "magnetic_order": "none"}, "notes_on_the_results": {"notes": ["By Löwdin's projections, Al's p orbital along the axis of Vzz holds 0.83 electrons, and the two across it 0.69 each on average. These counts move charge from anions to cations, so they compare only between sites with like neighbours, and to about 0.03 electron. In our tests an imbalance of under 0.2 electron followed the gradient poorly.", "At Ca and Pd, a coarser mesh of k-points may change the gradient by up to a quarter, or by 0.04 × 10²¹ V/m² where it is small.", "The remaining notes are on the crystal's structure and ground state.", "Another structure of this formula, one from Alexandria in space group P4/nmm, lies 24 meV per atom below the crystal."]}, "run_times": {"this_property": ["Our DFT code, r²SCAN single point with electric field gradients, 2 runs (5 atoms): 16 s (1,944 k-points) and 29 s (4,000 k-points) on 4 vCPUs (Intel Xeon).", "Our DFT code, r²SCAN single point (5 atoms, 864 k-points): 16 s on 4 vCPUs (Intel Xeon).", "Together these used 4.1 vCPU-minutes."]}}